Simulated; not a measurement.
{"formula": "La2Rh7", "space_group": "P6_3/mmc", "property": "Bader charges", "method": {"name": "r²SCAN, with Bader's analysis of the density", "program": "our DFT code", "known_error": "In our tests on over 100 crystals, our DFT code's and VASP's mean charges of an element differed by 0.01 e in the median, and by about 0.3 e at most, in perchlorates, where our DFT code's match a calculation with all the electrons."}, "notes": ["Sites are numbered by element in the order of the structure's list, and are given only where an element's atoms differ by 0.05 e or more.", "A Bader charge is not an oxidation state: in a salt it's usually smaller, and in an alloy it also counts how the atoms share the space.", "Our own script averages the atoms' charges, and gives any maximum of the density on a bond between two like atoms of a non-metal or metalloid to those atoms.", "Electrons between the atoms, as in an electride, count as an atom's unless the density has a maximum there."], "structure": {"cell": {"a": 5.301, "c": 26.343}, "sites": [["La", "4f", "1/3", "2/3", 0.0299], ["La", "4f", "1/3", "2/3", 0.1744], ["Rh", "2a", 0, 0, 0], ["Rh", "4e", 0, 0, 0.1676], ["Rh", "4f", "1/3", "2/3", 0.6671], ["Rh", "6h", 0.8336, 0.6672, 0.25], ["Rh", "12k", 0.1666, 0.3332, 0.5864]], "relaxed_in": "r²SCAN", "starting_structure": "a calculated one from the Materials Project"}, "values": {"mean_charges_e": {"La": 1.51, "Rh": -0.43}, "charges_of_unlike_sites_e": {"La1": 1.42, "La2": 1.59, "Rh1": -0.67, "Rh2": -0.3, "Rh3": -0.34, "Rh4": -0.38, "Rh5": -0.49}, "mean_basin_volumes_Å3": {"La": 19.7, "Rh": 17.3}}, "ground_state": {"method": "r²SCAN", "program": "our DFT code", "energy_above_hull_meV_per_atom": 9, "magnetic_order": "none"}, "run_times": {"this_property": ["Our DFT code, r²SCAN single point with Bader charges (36 atoms, 200 k-points): 72 s on 16 vCPUs (Intel Xeon)."]}}